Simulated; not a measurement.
{"formula": "YGaAl", "space_group": "C2/m", "property": "Bader charges", "method": {"name": "r²SCAN, with Bader's analysis of the density", "program": "our DFT code", "known_error": "In our tests on over 100 crystals, our DFT code's and VASP's mean charges of an element differed by 0.01 e in the median, and by about 0.3 e at most, in perchlorates, where our DFT code's match a calculation with all the electrons."}, "notes": ["A Bader charge is not an oxidation state: in a salt it's usually smaller, and in an alloy it also counts how the atoms share the space.", "Our own script averages the atoms' charges, and gives any maximum of the density on a bond between two like atoms of a non-metal or metalloid to those atoms.", "Electrons between the atoms, as in an electride, count as an atom's unless the density has a maximum there."], "caution": "The crystal's structure or ground state is in some doubt; see the notes after the results.", "values": {"mean_charges_e": {"Y": 1.5, "Ga": -1.71, "Al": 0.22}, "mean_basin_volumes_Å3": {"Y": 16.8, "Ga": 27.0, "Al": 17.7}}, "structure": {"cell": {"a": 10.636, "b": 4.262, "c": 7.055, "beta": 129.62}, "sites": [["Y", "4i", 0.0604, 0, 0.314], ["Ga", "4i", 0.338, 0, 0.2924], ["Al", "4i", 0.3362, 0, 0.901]], "relaxed_in": "r²SCAN", "starting_structure": "a calculated one from the Alexandria database"}, "ground_state": {"method": "r²SCAN", "program": "our DFT code", "energy_above_hull_meV_per_atom": 34, "magnetic_order": "none"}, "notes_on_the_results": {"notes": ["The remaining notes are on the crystal's structure and ground state.", "Another structure of this formula, one built by analogy with a form of TmGaAl, in space group P-6m2, lies 15 meV per atom below the crystal."]}, "run_times": {"this_property": ["Our DFT code, r²SCAN single point with Bader charges (6 atoms, 720 k-points): 25 s on 4 vCPUs (AMD EPYC)."]}}